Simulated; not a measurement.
{"formula": "CsSrRuCl6", "space_group": "P312", "property": "effective masses", "method": {"name": "r²SCAN+rVV10 without spin–orbit coupling or phonons, as the bare bands' conductivity masses, averaged over each edge's carriers at 300 K", "program": "The DFT code and BoltzTraP2 26.3.1"}, "notes": ["A carrier's mass is the harmonic mean over directions.", "The distance to the next band is the least at one k-point, among the states within 0.1 eV of the edge.", "The masses are averaged over magnetic domains.", "The moments are held in their order, which a real crystal may have lost at 300 K. Another order, even of nearly the same energy, can halve or double a heavy mass.", "Values are capped at 50 mₑ. A heavier mass is only rough, and the interpolation's noise can make it far too light.", "The remaining notes are on the crystal's structure and ground state.", "Without a U, the gap in r²SCAN+rVV10 of a compound with moments on an open d shell can be several times too narrow.", "r²SCAN+rVV10 can choose the wrong magnetic order, or give one to a crystal that really has none."], "caution": "Some of these results are doubtful; see the notes after them.", "structure": {"cell": {"a": 6.898, "c": 7.44}, "sites": [["Cs", "1a", 0, 0, 0], ["Sr", "1d", "1/3", "2/3", 0.5], ["Ru", "1f", "2/3", "1/3", 0.5], ["Cl", "6l", 0.3872, 0.0538, 0.6881]], "relaxed_in": "r²SCAN+rVV10", "starting_structure": "a calculated one from the Alexandria database"}, "values": {"electron_mass_mₑ": "over 50", "electron_masses_by_direction_mₑ": {"in the ab plane": 38, "along c": "over 50"}, "electron_density_of_states_mass_mₑ": 15, "effective_density_of_conduction_states_at_300_K_per_cm3": 1.5e+21, "distance_to_the_next_conduction_band_of_its_spin_eV": 1.25, "hole_mass_mₑ": 25, "hole_masses_by_direction_mₑ": {"in the ab plane": 18, "along c": "over 50"}, "hole_density_of_states_mass_mₑ": 17, "effective_density_of_valence_states_at_300_K_per_cm3": 1.8e+21, "distance_to_the_next_valence_band_of_its_spin_eV": 0.01}, "ground_state": {"method": "r²SCAN+rVV10", "program": "dft", "energy_above_hull_meV_per_atom": 111, "magnetic_order": "antiferromagnetic", "kind_of_order_is_decided_in_this_method": false}, "notes_on_the_results": {"notes": ["Electrons: 37.9 mₑ in the ab plane and 20000 along c, with a harmonic mean of 57. Their density-of-states mass, with all bands and valleys, is 15.1 mₑ. At the edge's own wavevector, the next band of its spin lies 1.35 eV higher. Among the states within 0.1 eV of the edge, that vertical distance falls to about 1.25 eV.", "Holes: 18.0 mₑ in the ab plane and 110 along c, with a harmonic mean of 25.0. Their density-of-states mass, with all bands and valleys, is 17.3 mₑ. At the edge's own wavevector, the next band of its spin lies 0.10 eV lower. Among the states within 0.1 eV of the edge, that vertical distance falls to about 0.01 eV.", "The gap of these bands, 0.71 eV, is well under HSE06's, 2.25, so their edges may be other states than the real ones, or have other shapes.", "The magnetic cell is twice as large as the crystal's primitive cell. That folds the bands, so the next band can be the same one, brought from another wavevector.", "The remaining notes are on the crystal's structure and ground state.", "The magnetic order is undecided, since the lowest states are too close to rank with confidence.", "The gap depends on the order: in r²SCAN+rVV10 and on the same k-points, another state, with a net moment of 1.0 μB per formula unit, has a gap that is 0.13 eV narrower.", "The ground state leaves out spin–orbit coupling, which is strong on Ru, and can change or remove the moments, and with them the order and any gap."], "on_the_method": {"known_error": "We have no test on magnets or on bands as narrow as its electrons' and holes', whose masses depend strongly on the functional, and whose real carriers often hop as small polarons."}}, "run_times": {"this_property": ["r²SCAN+rVV10 single point with band energies, 4 runs (18 atoms, 96 k-points, spin-polarised): from 46 s (bands at 33 k-points) to 4.3 min (bands at 139 k-points) on 16 vCPUs (Intel Xeon), summing to 12 min.", "BoltzTraP2, band interpolation and Boltzmann transport (18 atoms, 10 bands, 140 irreducible k-points): 3 s on 4 vCPUs (Intel Xeon).", "Together these used 3.3 vCPU-hours."]}}